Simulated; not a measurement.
{"formula": "RuSbTe", "space_group": "P2_1/c", "property": "Mössbauer parameters", "of": {"nucleus": "121Sb"}, "method": {"name": "r²SCAN", "program": "dft", "known_error": "In our tests its isomer shifts missed 16 measured ones by 0.5 mm/s on average, and its quadrupole couplings missed 83 measured ones of various elements, three of them Sb's, by 10% in the median."}, "notes": ["The parameters are for atoms at rest. The coupling is eQVzz, for a tabulated quadrupole moment Q of −543 mb (Stone, IAEA, INDC(NDS)-0833, 2021).", "The isomer shift is against InSb, from the density at the nucleus by a straight line that is fitted to measured shifts. In our tests that line put InSb itself at +0.47 mm/s, and not at zero. How well it ranks similar crystals hasn't been tested.", "Spin–orbit coupling is left out, which can move the gradients at and beside Sb and Te. In our tests it moved some heavy elements' by next to nothing, and Bi's in Bi₂Se₃ by over half."], "caution": "The crystal's structure or ground state is in some doubt; see the notes after the results.", "values": {"sites": {"Sb": {"isomer_shift_mm_per_s": -0.29, "quadrupole_coupling_mm_per_s": -13.36, "Vzz_1e21_V_per_m2": 30.5, "asymmetry": 0.32, "Vzz_axis": "towards a neighbouring Te"}}}, "structure": {"cell": {"a": 6.649, "b": 6.565, "c": 6.712, "beta": 113.97}, "sites": [["Ru", "4e", 0.2234, 0.0003, 0.2062], ["Sb", "4e", 0.3592, 0.1397, 0.6179], ["Te", "4e", 0.1537, 0.6349, 0.3199]], "relaxed_in": "r²SCAN", "starting_structure": "a calculated one from the Materials Project"}, "ground_state": {"method": "r²SCAN", "program": "dft", "energy_above_hull_meV_per_atom": 0, "magnetic_order": "none"}, "notes_on_the_results": {"notes": ["By Löwdin's projections, Sb's valence shell holds 1.67 s and 3.22 p electrons, of which the p orbital along the axis of Vzz holds 0.91 electrons, and the two across it 1.16 each on average. These counts move charge from anions to cations, so they compare only between sites with like neighbours, and to about 0.03 electron. They can explain a change of tens of percent in a gradient, but no smaller one. In a few test crystals an s electron was worth about −19 mm/s of shift, and a p electron +1.", "The remaining notes are on the crystal's structure and ground state.", "Without spin–orbit coupling, a narrow gap in r²SCAN of a compound of Sb, Te, Hg or Tl can be too wide as well as too narrow."]}, "run_times": {"this_property": ["r²SCAN single point with electric field gradients (12 atoms, 150 k-points): 25 s on 4 vCPUs (Intel Xeon).", "r²SCAN single point (12 atoms, 150 k-points): 40 s on 4 vCPUs (Intel Xeon).", "Together these used 4.3 vCPU-minutes."]}}